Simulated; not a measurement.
{"formula": "Hg4CdTe5", "space_group": "P3m1", "property": "surface energy and work function", "of": {"face": "(1 0 -1 0)", "terminations": ["Hg5Te5, with Hg3Cd2Te5 at 1.33 Å beneath it as cut", "Hg3Cd2Te5, with Hg5Te5 at 1.33 Å beneath it as cut"]}, "method": {"name": "r²SCAN+rVV10 on a slab", "program": "dft", "known_error": "In our r²SCAN tests, work functions were 0.2 eV too low on average and up to 0.7 (37 faces of 16 crystals), and five elements' mean surface energies within 21% of measurement; compounds' are untested."}, "notes": ["The surface stress is rough: in our test on one face of a metal, it went from 0.8 to 1.9 N/m with the mesh and the thickness.", "The cut breaks 4.6 Hg–Te (2.82 to 2.83 Å) and 1.1 Cd–Te (2.82 Å) bonds per nm², for the two new faces together.", "The slab's two sides differ, so its energy and stress are their means, and any pair of numbers is in the order of the terminations.", "The slab is bare and stoichiometric. A learned potential (PET-OMat) chose its cut and starting positions, from which r²SCAN+rVV10 relaxed it, with its middle held. A reconstruction may have been missed, and no other thickness was tried.", "The values leave out spin–orbit coupling."], "caution": "Some of these results are doubtful; see the notes after them.", "values": {"mean_surface_energy_J_per_m2": 0.24, "work_function_eV": null, "mean_tensile_surface_stress_averaged_over_directions_N_per_m": 0.2, "outer_atoms_move_out_from_slab_middle_A": [{"Hg": -0.7, "Te": 0.23}, {"Hg": -0.71, "Cd": -0.71, "Te": 0.24}]}, "structure": {"cell": {"a": 4.606, "c": 37.833}, "sites": [["Hg", "1a", 0, 0, 0], ["Hg", "1a", 0, 0, 0.1999], ["Hg", "1a", 0, 0, 0.3996], ["Hg", "1a", 0, 0, 0.5996], ["Hg", "1a", 0, 0, 0.7998], ["Hg", "1b", "1/3", "2/3", 0.4995], ["Hg", "1b", "1/3", "2/3", 0.6997], ["Hg", "1b", "1/3", "2/3", 0.8999], ["Cd", "1b", "1/3", "2/3", 0.0997], ["Cd", "1b", "1/3", "2/3", 0.2994], ["Te", "1a", 0, 0, 0.0749], ["Te", "1a", 0, 0, 0.2747], ["Te", "1a", 0, 0, 0.4744], ["Te", "1a", 0, 0, 0.6745], ["Te", "1a", 0, 0, 0.8746], ["Te", "1b", "1/3", "2/3", 0.1745], ["Te", "1b", "1/3", "2/3", 0.3743], ["Te", "1b", "1/3", "2/3", 0.5744], ["Te", "1b", "1/3", "2/3", 0.7745], ["Te", "1b", "1/3", "2/3", 0.9747]], "relaxed_in": "r²SCAN+rVV10", "starting_structure": "a calculated one from the Alexandria database", "slab": {"atoms": 60, "thickness_A": 12.0, "surface_cell": {"a": 4.61, "b": 37.83, "gamma": 90.0}}}, "ground_state": {"method": "r²SCAN+rVV10", "program": "dft", "energy_above_hull_meV_per_atom": 8, "magnetic_order": "none"}, "notes_on_the_results": {"notes": ["The crystal has next to no gap, but the slab has one of 0.72 eV, and its Fermi level is taken at the middle of that. So its levels are unreliable, and aren't given as values.", "The atoms of so soft a crystal can stay where the learned potential left them, with forces under the limit, so the outer atoms' moves are unsure.", "The remaining notes are on the crystal's structure and ground state.", "The ground state's bands, in r²SCAN+rVV10, touch or overlap only slightly, and that functional can close a real gap."]}, "run_times": {"this_property": ["The learned potential PET-OMat, first guess at the structure, which DFT may not use (20 atoms): 11 s on 4 vCPUs (AMD EPYC).", "The learned potential PET-OMat, screening and relaxations of candidate slabs, 3 runs (at most 112 atoms): from 54 s (1 face) to 3.9 min (15 faces) on 16 vCPUs, summing to 6.2 min.", "r²SCAN+rVV10 relaxation in a fixed cell (100 atoms, 5 k-points, cell with vacuum, 6 steps): 14 s on one H100 GPU.", "r²SCAN+rVV10 single point, 2 runs: 3.3 min (20 atoms, 406 k-points) and 10 min (100 atoms, 14 k-points, cell with vacuum) on 16 vCPUs (AMD EPYC).", "r²SCAN+rVV10 single point (20 atoms, 408 k-points): 10 s on one H100 GPU.", "r²SCAN+rVV10 single point with band energies, 2 runs (cell with vacuum): 6.4 min (60 atoms, 24 k-points, bands at 13 k-points) and 14 min (100 atoms, 14 k-points, bands at 11 k-points) on 16 vCPUs (AMD EPYC).", "r²SCAN+rVV10 relaxation in a fixed cell (60 atoms, 8 k-points, cell with vacuum, 5 steps): 9 s on one H100 GPU.", "r²SCAN+rVV10 relaxation in a fixed cell, 2 runs (60 atoms, 8 k-points, cell with vacuum): 5.5 min (7 steps) and 8.2 min (11 steps) on 16 vCPUs (AMD EPYC).", "r²SCAN+rVV10 single point, 4 runs: from 2.8 min to 5.6 min (both of those: 60 atoms, 24 k-points, cell with vacuum) on 16 vCPUs, summing to 16 min.", "Together these used 19 vCPU-hours and 33 s of an H100.", "These runs were for 4 cuts of its faces together."]}}